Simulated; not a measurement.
{"formula": "Ni2RuPt3", "space_group": "Cmmm", "property": "magnetocrystalline anisotropy and orbital moments", "method": {"name": "r²SCAN with spin–orbit coupling, in the projected form, by second variation, summed by tetrahedra", "program": "dft", "known_error": "On 20 ferromagnetic metals in our tests, given their measured structures and orders, it had the measured easy direction for 16 and the anisotropy constant within a factor of two for 10, but another order can reverse its sign. r²SCAN has no unique form for spins that can tilt. On 60 random magnets with small cells, in the DFT code but with smearing, older PAW data and coarser k-meshes, the spin–orbit part in its multicollinear form, which we trust less, differed from the projected form's by a median of 21%, and had the other sign for 6. In the projected form, second variation came within 10% of self-consistent runs for 56 of the 58 of those that had both."}, "notes": ["The anisotropy field is 2K/M, the magnetic hardness is √(K/μ₀M²), and the bound on the energy product is for a coercivity as large as that field.", "With so heavy an element, second variation can be a third off a self-consistent result.", "The anisotropy is for 0 K, and includes the dipolar energy. We haven't tested the orbital moments against measurements.", "An element's sites are numbered as they come in the structure.", "The remaining notes are on the crystal's structure and ground state.", "The magnetic orders were compared without spin–orbit coupling, which is strong on Ru, and can change which is lowest.", "r²SCAN can give a metal moments that are too large, or that the real one lacks, and can choose the wrong order."], "values": {"anisotropy_constant_MJ_per_m3": 7.48, "anisotropy_energy_meV_per_magnetic_atom": 1.3, "easy_axis": "a", "hard_axis": "b", "direction_is_clear_of_the_k_point_error": true, "anisotropy_field_T": 40, "magnetic_hardness_parameter": 6.56, "bound_on_the_energy_product_kJ_per_m3": 43, "spin_magnetisation_T": 0.47, "orbital_moments_μB": {"spins along a": {"Ni1": 0.026, "Ni2": 0.009, "Ni3": 0.026, "Ru": 0.063, "Pt1": 0.038, "Pt2": 0.058}, "spins along c": {"Ni1": 0.06, "Ni2": -0.001, "Ni3": 0.063, "Ru": 0.046, "Pt1": 0.047, "Pt2": 0.042}}}, "structure": {"cell": {"a": 3.815, "b": 11.47, "c": 7.454}, "sites": [["Ni", "2a", 0, 0, 0], ["Ni", "2d", 0, 0, 0.5], ["Ni", "4i", 0, 0.3313, 0], ["Ru", "4j", 0, 0.3291, 0.5], ["Pt", "4l", 0, 0.5, 0.2453], ["Pt", "8n", 0, 0.1651, 0.2443]], "relaxed_in": "r²SCAN", "starting_structure": "a calculated one from the Alexandria database"}, "ground_state": {"method": "r²SCAN", "program": "dft", "energy_above_hull_meV_per_atom": 56, "magnetic_order": "ferromagnetic"}, "notes_on_the_results": {"notes": ["Spin–orbit coupling is added to the collinear state by second variation. In r²SCAN the spin moments within atomic spheres are Ni1 0.98, Ni2 0.90, Ni3 0.87, Ru 0.81, Pt1 0.27, Pt2 0.25 μB. The magnetic atoms are taken to be those of Ni1, Ni2, Ni3 and Ru.", "The easiest direction is a. Spins along c cost 1.27 meV per magnetic atom more, and along b, the hardest, 1.51. The barrier between the first two is K = 7.48 MJ/m³, to within about 0.42 from the k-points and how they are summed.", "In meV per magnetic atom, the energy along c less that along a is made of +1.13 from spin–orbit coupling in second variation with smearing, +0.14 from removing the smearing and +0.00 from the dipolar fields between the atoms (without a sample's shape). Half the change in each element's spin–orbit energy is Ni −0.13, Ru −0.18, Pt +1.37. That splits what two elements cause together equally between them, and would add up to the first part if second order were exact.", "Orbital moments are means over a site's atoms, projected on orthogonalised (Löwdin) atomic orbitals, in second variation, and positive where parallel to the atom's spin.", "The dipolar part is summed over the spin density of the run without spin–orbit coupling. It leaves out each atom's field on itself, taking an atom to be all the points that lie nearest to it.", "In its projected form, r²SCAN sees the spin density only along the direction that is being tested, so a tilt of the spins away from that direction has no exchange field.", "The finest k-mesh has 8,100 points. The directions' energies are summed on it by tetrahedra, which have no smearing but converge more slowly with the k-mesh. The density, the spin and orbital moments and the elements' shares have a Gaussian smearing of 0.1 eV. The PAW data and the cutoff, of 627 eV, are the defaults of the DFT code."]}, "run_times": {"this_property": ["r²SCAN single point (12 atoms, 300 k-points, spin-polarised): 28 s on 8 vCPUs (Intel Xeon).", "NumPy and SciPy, dipolar sum over the spin density: 4 s on 8 vCPUs (Intel Xeon).", "r²SCAN single point with force-theorem magnetic anisotropy, continued from the converged state, 2 runs (12 atoms, 300 k-points, spin-polarised): 3.8 min (2,400-point k-mesh for the non-self-consistent bands) and 8.7 min (8,100-point k-mesh for the non-self-consistent bands) on 8 vCPUs (Intel Xeon).", "Together these used 1.7 vCPU-hours."]}}